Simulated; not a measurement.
{"film": "amorphous In–Ga–Zn oxide (In:Ga:Zn = 2:1:3)", "defect": "an oxygen vacancy", "series": "Oxygen vacancies in amorphous In–Ga–Zn oxide (In:Ga:Zn = 2:1:3), from site to site", "method": "Plane-wave PAW DFT in our DFT code, at the one k-point (¼, ¼, ¼) and at the film's own fixed lattice. r²SCAN found the structures, with the middle of a smooth cutoff at 330 eV in the searches and then at 540 eV. HSE06, DD-PBE0 and HISS are single points at those structures, at 510 eV. DD-PBE0 has 1/ε∞ = 0.26 of exact exchange, by the film's calculated ε∞, and HISS is a double range-separated hybrid. An even number of electrons was relaxed without spin, and then tested for a lower magnetic state in r²SCAN, but in the hybrids only at saddles with a narrow gap. \"HSE06, relaxed\" is no single point, but has each structure converged again in HSE06. At each charge DFT relaxed starting structures about the site, and for a full shell that stayed there a learned potential proposed more. The lowest form at the site was taken, which needn't be the lowest in the cell. Where hops were searched, it then settled, step by step, into any lower minimum that it reaches with its electrons kept, either over less than 0.2 eV or, if that minimum is no hop away, by a way no higher than its lowest hop. Values are for the settled form unless they say otherwise. A vacancy lies at that O site of the perfect film which is left over when all O are matched to those by the least movement, so it can move while trapped electrons stay on some of the same metals. An ionised one often settles at another site, and its main level then includes that move. Annealing, which wasn't done, would let an ionised one find lower sites and the glass close up further about it, and so raise its levels. A formation energy has the Fermi level at the conduction edge, counts O from ½O₂ and H from ½H₂ at rest, and has Kumagai and Oba's correction for a charge's images. A level (q/q′) is the Fermi level at which those charges tie. Levels are counted from the same method's conduction edge in the perfect cell, with its atoms at rest, so a negative one is in the gap and a positive one in the band. That edge is at Γ, from a 2×2×2 mesh. Electrons that spread over more than a quarter of the atoms are the band's, and give no value. Atoms' shares and charges, lengths and harmonic wavenumbers are r²SCAN's. A free energy adds the ideal gas and three modes for each atom that comes or goes, and no other change in the film's vibrations or edges. To see whether the glass itself had relaxed, each full shell's form was undone, with any missing O put back in the best of up to 25 holes. A form one hop away wasn't, and may include such a gain. It's the end of one of the lowest few hops, and others may end lower. In, Ga and Zn count as bonded to O within 2.65, 2.35 and 2.5 Å, and to H within 2.45, 2.2 and 2.25. A bond to O is broken or made if it passes that by 0.15 Å on both sides. Coordinates are in Å from the O, the vacant site, the H or the middle of two H.", "film's_making": "The film is modelled by 7 cubic, periodic and stoichiometric cells of 162 atoms, with no surface and no hydrogen of their own. A learned potential cooled each from a melt, at 10 K/ps from 1,900 to 700 K, at no pressure. 3 more of this film's cells were dropped for beginning to crystallise. r²SCAN relaxed the cells to zero pressure, though a cube keeps a shear stress of about 1 GPa, and aged them: it put a vacancy (neutral, and +2) or a proton at each O, or a hydride beside each metal atom, relaxed, undid that and relaxed again, and kept any form that was over 0.04 eV lower with no O–O or metal–metal bond. A wider search can still find lower ones. A sputtered or ALD film isn't made so, and its structure may differ.", "known_errors": "At 34 sites r²SCAN's search was repeated with twice the effort and another seed. Of their 60 forms, 49 kept their energy within 0.05 eV. Seven came out lower, by up to 0.4 eV (about 30% of r²SCAN's gap), and four higher, by up to 0.75. Forms in five compositions were relaxed again in cells eight times as large, in r²SCAN at the lower cutoff and with no new search. Some bare vacancies then gave their electrons to the band, and fell by 0.4 to 1.5 eV (30% of r²SCAN's gap or more), so the small cell can hold forms that a film wouldn't. They were all three neutral ones whose filled level lay within 0.3 eV of the conduction edge, three of 13 from there to 0.7, and seven of nine at +1 within 0.6, but none of 13 deeper forms. With electrons kept at the defect, 39 levels moved by 0.05 eV (root mean square; 4% of that gap), and 81 formation energies by 0.06, but 20 others, in which more than five atoms move over 0.5 Å, by 0.18 (15%). At the same structures, 16 r²SCAN levels differed in VASP by 0.04 eV, and 40 formation energies by 0.07 (root mean squares; 3 and 5% of the gap). From each method's conduction edge, 29 levels lay on average 0.57 eV higher in r²SCAN than in the RPA with G₀W₀'s edge, and 0.40 higher in HSE06 (19 and 14% of G₀W₀'s gap). DD-PBE0's and HISS's differed from the RPA's by 2 and 5% of it (root mean squares), though their gaps are 17% wider. Where the ionised vacancy barely stays at its site, how far it settles depends on the search. ", "lab_check": "We found no measured thermodynamic level or formation energy of this defect in an amorphous film, so those and their trends with composition are unchecked. In crystalline ZnO, each method makes the vacancy deep, with no stable +1 charge, as is observed. Its filled level's depth there was 32% (1.0 eV) less than its absorption peak's energy in HSE06, which misses our bar of 0.8 eV, and 9 to 11% less in DD-PBE0 and HISS. With no bar set, 53 neutral vacancies' filled levels in amorphous InGaZnO₄ were compared with the mean optical depths of states in two sorts of transistor, which were put down to vacancies only by comparison with DFT. On average HSE06's were 17 and 31% too shallow, DD-PBE0's 36 and 13% too deep, and HISS's within 15%. HSE06's gap of amorphous InGaZnO₄ is 21% under measured ones, and DD-PBE0's and HISS's are 8 to 9% over.", "cell": {"atoms": "In24 Ga12 Zn36 O90", "side_Å": 12.76, "film's_density_g/cm³": 6.06}, "site": "cell 7, site 80 (GaZn2), an O that was chosen at random, apart from its cell's others", "that_O_in_the_perfect_film": {"its_metals_(and_how_many_O_each_has)": "Ga at 1.78 Å (4 O), Zn at 1.88 Å (4 O), Zn at 1.97 Å (4 O)", "Bader_charge_e": -1.29, "electron's_potential_energy_over_the_mean_at_O_eV": 0.37, "atoms_within_3.5_Å_xyz": "O 0.00 0.00 0.00; Ga -0.60 -1.38 -0.96; Zn -0.63 1.32 1.18; Zn 1.63 0.87 -0.69; O 2.59 -0.76 0.15; O 0.03 2.73 -0.12; O -0.59 -2.94 0.03; Zn 1.91 -1.53 1.79; O 0.79 -2.03 -2.11; O -2.28 -1.33 -1.72; O 0.96 1.87 2.34; O -1.43 1.64 -2.45; O 1.69 0.86 -2.75; O 0.38 -1.71 2.97"}, "cell's_gap_eV": {"r²SCAN": 1.11, "HSE06": 2.24, "DD-PBE0": 3.03, "HISS": 3.15, "HSE06, relaxed": 2.29}, "calculated_static_permittivity_in_the_correction": 14.4, "charges": [{"charge": "+2", "starting_structures": "28, of which 3 went to another place or bonding", "film's_change": {"furthest_move": "Ga by 1.75 Å", "move_over_0.5_Å": "1 Ga, 8 O, 2 In and 2 Zn", "bonds_broken": "3 In–O, 1 Ga–O and 5 Zn–O", "bonds_made": "7 In–O, 3 Ga–O and 4 Zn–O"}, "atoms_within_3.5_Å_xyz": "Zn 1.68 1.11 -0.59; Zn -0.46 1.16 1.75; O 0.04 2.20 0.05; O 2.31 -0.63 0.13; Ga -0.42 -0.27 -2.36; Zn 1.46 -1.37 1.71; O 0.16 -2.76 0.36; O 0.09 -0.53 2.74; O 1.12 0.80 -2.45; O -1.93 -1.18 -1.71; O -1.47 1.47 -2.36; O 0.86 -2.01 -2.49; Ga -1.13 2.90 -1.21; In 2.02 -2.62 -0.86; O 1.11 2.07 2.56; O -2.19 1.88 1.95", "formation_energy_eV": {"r²SCAN": 2.93, "HSE06": 3.39, "DD-PBE0": 4.12, "HISS": 4.79, "HSE06, relaxed": 3.45}, "of_which_the_images'_correction_in_r²SCAN_eV": 0.44, "a_lower_form_one_hop_away": {"hop": "the vacancy moves", "barrier_in_r²SCAN_eV": 1.19, "formation_energy_eV": {"r²SCAN": 2.61, "HSE06": 2.83, "DD-PBE0": 3.55, "HISS": 3.89, "HSE06, relaxed": 2.9}}}, {"charge": "+1", "starting_structures": "3, of which 1 gave electrons to the conduction band", "trapped_electrons": {"of_the_highest_filled_level": "Ga with 3 O has 31% (and gains 0.54 e), Zn with 3 O has 9% (and gains 0.13 e)", "closest_of_those_metals": "Ga–Zn at 3.42 Å, against 3.45 in the perfect film"}, "film's_change": {"furthest_move": "O by 0.38 Å"}, "trapped_electrons'_Kohn–Sham_level_eV": {"r²SCAN": -0.8, "HSE06": -1.4, "DD-PBE0": -2.14, "HISS": -2.0, "HSE06, relaxed": -1.36}, "formation_energy_eV": {"r²SCAN": 3.81, "HSE06": 3.97, "DD-PBE0": 4.35, "HISS": 4.81, "HSE06, relaxed": 3.99}, "of_which_the_images'_correction_in_r²SCAN_eV": 0.13}, {"charge": "0", "starting_structures": "33, of which 7 gave electrons to the conduction band", "trapped_electrons": {"of_the_highest_filled_level": "Ga with 3 O has 20% (and gains 0.78 e), Zn with 3 O has 16% (and gains 0.38 e)", "closest_of_those_metals": "Ga–Zn at 2.59 Å, against 3.45 in the perfect film"}, "film's_change": {"furthest_move": "Ga by 0.44 Å", "bonds_broken": "1 Zn–O"}, "atoms_within_3.5_Å_xyz": "Ga -0.61 -1.07 -0.65; Zn -0.58 0.95 0.98; Zn 1.66 1.02 -0.74; O 0.13 2.46 -0.24; O 2.42 -0.65 0.18; O 0.71 -1.76 -1.97; O -0.47 -2.81 0.10; O 0.97 1.70 2.23; Zn 1.91 -1.54 1.84; O -2.25 -1.37 -1.61; O -1.44 1.61 -2.51; O -2.06 1.90 1.77; O 1.70 0.95 -2.75; O 0.38 -1.69 3.01", "trapped_electrons'_Kohn–Sham_level_eV": {"r²SCAN": -0.86, "HSE06": -1.54, "DD-PBE0": -2.28, "HISS": -2.11, "HSE06, relaxed": -1.52}, "formation_energy_eV": {"r²SCAN": 3.29, "HSE06": 3.21, "DD-PBE0": 3.24, "HISS": 3.75, "HSE06, relaxed": 3.2}}], "level_(+2/0)_from_the_conduction_edge_eV": {"r²SCAN": 0.18, "HSE06": -0.09, "DD-PBE0": -0.44, "HISS": -0.52, "HSE06, relaxed": -0.12}, "that_level_with_the_lower_forms_one_hop_away_eV": {"r²SCAN": 0.34, "HSE06": 0.19, "DD-PBE0": -0.15, "HISS": -0.07, "HSE06, relaxed": 0.15}, "stable_charge_at_the_conduction_edge,_before_any_hop": {"r²SCAN": "+2", "HSE06": "0", "DD-PBE0": "0", "HISS": "0", "HSE06, relaxed": "0"}, "those_methods_agree_on_it": false, "levels_with_every_charge_at_the_chosen_site_eV": {"(+2/+1)": {"r²SCAN": 0.89, "HSE06": 0.57, "DD-PBE0": 0.22, "HISS": 0.02, "HSE06, relaxed": 0.55}, "(+1/0)": {"r²SCAN": -0.53, "HSE06": -0.76, "DD-PBE0": -1.1, "HISS": -1.05, "HSE06, relaxed": -0.79}}, "correlation_energy_U_there,_the_second_electron's_level_less_the_first's_eV": {"r²SCAN": -1.41, "HSE06": -1.33, "DD-PBE0": -1.33, "HISS": -1.07, "HSE06, relaxed": -1.34}, "notes": ["At charge +2, it settled further once its search was pooled with another in this cell.", "At charge +2, the film doesn't go back once the defect is undone, but in r²SCAN stays 0.75 eV over where it began.", "In HSE06 and relaxed HSE06, the other charge is the stable one after that hop."], "note_on_the_runs": "A run of rough relaxations has up to four, with the time of all and the steps of the longest.", "run_times": ["rough r²SCAN relaxations of a search, in our DFT code, 34 runs (161 to 162 atoms): 101 to 2,315 s each on 4 vCPUs (AMD EPYC, AMD EPYC 9755, Intel Xeon).", "relaxations with a learned potential, and not DFT, 2 runs (161 atoms): 5 to 7 s each on one shared H100.", "r²SCAN relaxation and single point, in our DFT code, 4 runs (161 to 162 atoms): 209 to 727 s each on 8 vCPUs (AMD EPYC, AMD EPYC 9755, Intel Xeon).", "single points in HSE06, DD-PBE0, HISS, with the search for lower states, in our DFT code, 4 runs (161 to 162 atoms): 45 to 137 s each on one H100.", "HSE06 relaxation and single point, in our DFT code, 3 runs (161 atoms): 21 to 56 s each on one H100.", "the molecule O₂ in each method, in our DFT code (2 atoms): 46 s on one H200.", "r²SCAN force constants by finite differences, in our DFT code (162 atoms): 277 s on 8 vCPUs (Intel Xeon).", "rough r²SCAN relaxations of a search, in our DFT code (162 atoms): 7 s on one H200.", "r²SCAN relaxation and single point, in our DFT code (162 atoms): 12 s on one H200.", "HSE06 relaxation and single point, in our DFT code (162 atoms): 19 s on one H200.", "single points in r²SCAN, HSE06, DD-PBE0, HISS, with the search for lower states, in our DFT code (162 atoms): 110 s on one H200.", "single points in HSE06, with the search for lower states, in our DFT code (162 atoms): 32 s on one H200."]}